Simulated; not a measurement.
{"formula": "CdGaCl5", "space_group": "C2/c", "property": "band gap", "method": {"name": "HSE06, without phonons or spin–orbit coupling, but for the values that name the coupling", "program": "dft"}, "structure": {"cell": {"a": 9.785, "b": 9.332, "c": 9.459, "beta": 117.84}, "sites": [["Cd", "4a", 0, 0, 0], ["Ga", "4e", 0, 0.4108, 0.25], ["Cl", "4e", 0, 0.9124, 0.25], ["Cl", "8f", 0.0247, 0.2864, 0.4557], ["Cl", "8f", 0.1972, 0.4419, 0.8374]], "relaxed_in": "r²SCAN+rVV10", "starting_structure": "a calculated one from the Alexandria database"}, "values": {"band_gap_eV": 4.13, "gap_type": "direct", "valence_top_at": "Γ", "conduction_bottom_at": "Γ", "least_direct_gap_eV": 4.13, "band_gap_with_spin_orbit_eV": 4.13}, "ground_state": {"method": "r²SCAN+rVV10", "program": "dft", "energy_above_hull_meV_per_atom": 52, "band_gap_eV": 3.34, "magnetic_order": "none"}, "notes_on_the_results": {"notes": ["Spin–orbit coupling doesn't change the gap in r²SCAN on this structure, and so is taken not to change HSE06's."], "on_the_method": {"known_error": "In our tests on ten ionic halides to which it gave 4 to 6 eV, HSE06 was 1.1 to 2.6 eV narrower than the measured band gap."}}, "run_times": {"this_property": ["HSE06 single point with band energies (14 atoms, 18 k-points, bands at 5 k-points): 15 s on 16 vCPUs (Intel Xeon).", "r²SCAN single point (14 atoms, 30 k-points): 10 s on 4 vCPUs (Intel Xeon).", "r²SCAN single point (14 atoms, 128 k-points): 12 s on 16 vCPUs (Intel Xeon).", "r²SCAN single point with band energies (14 atoms, 30 k-points, bands at 72 k-points): 13 s on 16 vCPUs (Intel Xeon).", "r²SCAN single point with band energies (14 atoms, 30 k-points, bands at 5 k-points): 12 s on 4 vCPUs (Intel Xeon).", "r²SCAN+SOC single point with band energies (14 atoms, 30 k-points, with a search for the band edges over many further k-points): 16 s on 16 vCPUs (Intel Xeon).", "Together these used 16 vCPU-minutes.", "Of these, the runs added for a study of the band edges with spin–orbit coupling (methods run: r²SCAN, r²SCAN+SOC) used 12 vCPU-minutes.", "A calculation may also rest on runs that weren't added for it."]}}